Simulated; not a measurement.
{"formula": "Mn2SnF8", "space_group": "C2/m", "property": "altermagnetism and spin splitting", "method": {"name": "r²SCAN+U (U = 1.7 eV on Mn)", "program": "dft", "known_error": "Its classing of a given order agreed with a second analysis for all 137 antiferromagnets in our tests, so it is as sure as the calculated order and structure."}, "notes": ["These values belong to the calculated collinear order, which may well not be the real one, and another order would have others.", "In the calculated order, spins are parallel out to 3.31 Å, and opposed in all of the Mn–Mn pairs at 3.41 Å and in half at 4.15 Å. The real crystal's pattern can be another.", "The values leave out spin–orbit coupling.", "The remaining notes are on the crystal's structure and ground state.", "In our tests on five chlorides and bromides, the gap in r²SCAN with a U was up to 1.5 eV too narrow. We have tested no fluoride, whose gap may be several eV too narrow.", "r²SCAN+U can choose the wrong magnetic order, or give one to a crystal that really has none."], "values": {"is_altermagnet": false, "largest_spin_moment_within_a_sphere_μB": 4.25}, "structure": {"cell": {"a": 9.193, "b": 7.054, "c": 4.43, "beta": 104.09}, "sites": [["Mn", "4i", 0.3584, 0, 0.6703], ["Sn", "2a", 0, 0, 0], ["F", "4i", 0.1388, 0, 0.7296], ["F", "4i", 0.4075, 0, 0.2171], ["F", "8j", 0.1289, 0.1998, 0.2443]], "relaxed_in": "r²SCAN+U (U = 1.7 eV on Mn)", "starting_structure": "a calculated one from the Alexandria database"}, "ground_state": {"method": "r²SCAN+U", "program": "dft", "energy_above_hull_meV_per_atom": 44, "magnetic_order": "antiferromagnetic"}, "notes_on_the_results": {"notes": ["It isn't an altermagnet, since a translation takes one spin's atoms to the other's, which makes the two spins' bands the same at every k-point. None of the orders that were searched is one."]}}